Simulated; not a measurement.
{"formula": "C12H11Cl2MnN5O", "space_group": "Cc", "property": "Bader charges", "method": {"name": "r²SCAN+rVV10, with Bader's analysis of the density", "program": "our DFT code", "known_error": "In our tests on over 100 crystals, our DFT code's and VASP's mean charges of an element differed by 0.01 e in the median, and by about 0.3 e at most, in perchlorates, where our DFT code's match a calculation with all the electrons."}, "notes": ["Sites are numbered by element in the order of the structure's list, and are given only where an element's atoms differ by 0.05 e or more.", "A Bader charge is not an oxidation state: in a salt it's usually smaller, and in an alloy it also counts how the atoms share the space.", "Our own script averages the atoms' charges, and gives any maximum of the density on a bond between two like atoms of a non-metal or metalloid to those atoms.", "The remaining notes are on the crystal's structure and ground state.", "Without a U, the gap in r²SCAN+rVV10 of a compound with moments on an open d shell can be several times too narrow.", "r²SCAN+rVV10 can choose the wrong magnetic order, or give one to a crystal that really has none."], "caution": "The crystal's structure or ground state is in some doubt; see the notes after the results.", "values": {"mean_charges_e": {"Mn": 1.45, "C": 0.44, "O": -1.24, "N": -1.12, "H": 0.14, "Cl": -0.74}, "charges_of_unlike_sites_e": {"C1": -0.02, "C2": 0.54, "C3": 0.68, "C4": -0.03, "C5": -0.03, "C6": 0.52, "C7": 0.55, "C8": 0.57, "C9": -0.03, "C10": 0.58, "C11": 0.56, "C12": 1.44, "N1": -0.87, "N2": -1.34, "N3": -1.3, "N4": -1.25, "N5": -0.85, "H1": 0.1, "H2": 0.11, "H3": 0.08, "H4": 0.07, "H5": 0.11, "H6": 0.15, "H7": 0.08, "H8": 0.12, "H9": 0.11, "H10": 0.12, "H11": 0.5}, "mean_basin_volumes_Å3": {"Mn": 12.2, "C": 9.4, "O": 17.3, "N": 14.4, "H": 5.7, "Cl": 33.7}}, "structure": {"cell": {"a": 13.983, "b": 7.252, "c": 14.326, "beta": 107.81}, "sites": [["Mn", "4a", 0.0008, 0.1834, 0.0019], ["C", "4a", 0.1063, 0.301, 0.6306], ["C", "4a", 0.1155, 0.2191, 0.7208], ["C", "4a", 0.1351, 0.2549, 0.2149], ["C", "4a", 0.1734, 0.2958, 0.3214], ["C", "4a", 0.1909, 0.3175, 0.6005], ["C", "4a", 0.2053, 0.2308, 0.1574], ["C", "4a", 0.2262, 0.1489, 0.01], ["C", "4a", 0.2837, 0.1679, 0.7504], ["C", "4a", 0.2824, 0.2513, 0.662], ["C", "4a", 0.3078, 0.2706, 0.1937], ["C", "4a", 0.3281, 0.1905, 0.0472], ["C", "4a", 0.3719, 0.2664, 0.6295], ["O", "4a", 0.3647, 0.2971, 0.5422], ["N", "4a", 0.0424, 0.2395, 0.1612], ["N", "4a", 0.1656, 0.1707, 0.0647], ["N", "4a", 0.2023, 0.1521, 0.7794], ["N", "4a", 0.3687, 0.252, 0.1385], ["N", "4a", 0.464, 0.2435, 0.697], ["H", "4a", 0.0345, 0.3505, 0.5845], ["H", "4a", 0.0505, 0.2065, 0.7467], ["H", "4a", 0.1965, 0.4407, 0.3328], ["H", "4a", 0.1175, 0.271, 0.3587], ["H", "4a", 0.1869, 0.381, 0.5309], ["H", "4a", 0.1938, 0.1021, 0.935], ["H", "4a", 0.2394, 0.2115, 0.3561], ["H", "4a", 0.3417, 0.3209, 0.2679], ["H", "4a", 0.3519, 0.1073, 0.7988], ["H", "4a", 0.3766, 0.1758, 0.0012], ["H", "4a", 0.4737, 0.246, 0.7707], ["Cl", "4a", 0.463, 0.4261, 0.9011], ["Cl", "4a", 0.498, 0.0627, 0.4038]], "relaxed_in": "r²SCAN+rVV10", "starting_structure": "a measured one from the Crystallography Open Database"}, "ground_state": {"method": "r²SCAN+rVV10", "program": "our DFT code", "energy_above_hull_meV_per_atom": 251, "magnetic_order": "ferromagnetic", "kind_of_order_is_decided_in_this_method": false}, "notes_on_the_results": {"notes": ["The remaining notes are on the crystal's structure and ground state.", "Its volume ends 6% smaller than in the measured structure from which it began. The calculation leaves out thermal and zero-point expansion.", "The magnetic order is undecided, since the lowest states are too close to rank with confidence. The spins lie 7.3 Å or more apart and hardly couple, so they would be paramagnetic at all but the lowest temperatures.", "The gap depends on the order: in r²SCAN+rVV10 and on the same k-points, another state, with opposed spins and no net moment, has a gap that is 0.09 eV wider."]}, "run_times": {"this_property": ["Our DFT code, r²SCAN+rVV10 single point with Bader charges (64 atoms, 100 k-points, spin-polarised): 2.5 min on 16 vCPUs (AMD EPYC)."]}}